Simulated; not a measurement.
{"formula": "Li2SnS3", "space_group": "C2/c", "property": "effective masses", "method": {"name": "r²SCAN without spin–orbit coupling or phonons, as the bare bands' conductivity masses, averaged over each edge's carriers at 300 K", "program": "The DFT code and BoltzTraP2 26.3.1", "known_error": "In our tests against HSE06 with spin–orbit coupling, r²SCAN's mean masses were 8% off for the electrons of 12 semiconductors and 13% off for the holes of nine, which were mostly too light."}, "notes": ["A carrier's mass is the harmonic mean over directions.", "The distance to the next band is the least at one k-point, among the states within 0.1 eV of the edge.", "Coordinates of k are in the reciprocal axes of the conventional cell.", "The remaining notes are on the crystal's structure and ground state.", "The crystal lies 8 meV per atom above another structure of this formula, one built by analogy with a form of Li₂SnSe₃, in space group Cc.", "A real form can lie above another if it is made at high pressure or temperature. DFT can also misrank two forms, as r²SCAN puts rutile above anatase, and hcp Co above bcc.", "The gap in r²SCAN is typically 20 to 30% too narrow, by our tests."], "structure": {"cell": {"a": 6.42, "b": 11.128, "c": 12.447, "beta": 99.88}, "sites": [["Li", "4c", 0.25, 0.25, 0], ["Li", "4e", 0, 0.5827, 0.25], ["Li", "8f", 0.2432, 0.0852, 0.5], ["Sn", "4e", 0, 0.2501, 0.25], ["Sn", "4e", 0, 0.9165, 0.25], ["S", "8f", 0.1119, 0.0828, 0.1306], ["S", "8f", 0.1346, 0.4079, 0.1287], ["S", "8f", 0.1351, 0.2424, 0.6305]], "relaxed_in": "r²SCAN", "starting_structure": "a measured one from the Crystallography Open Database"}, "values": {"electron_mass_mₑ": 1.0, "electron_masses_by_direction_mₑ": {"at 9° from c": 0.58, "along b": 1.3, "at 9° from the normal to the bc plane": 2.5}, "electron_density_of_states_mass_mₑ": 1.2, "effective_density_of_conduction_states_at_300_K_per_cm3": 3.3e+19, "conduction_bottom_at": "zone-boundary point k = (0, 1, 0)", "distance_to_the_next_conduction_band_eV": 0.36, "hole_mass_mₑ": 0.96, "hole_masses_by_direction_mₑ": {"along a": 0.75, "along b": 0.81, "normal to the ab plane": 1.8}, "hole_density_of_states_mass_mₑ": 4.9, "effective_density_of_valence_states_at_300_K_per_cm3": 2.8e+20, "valence_top_at": "near k = (0.14, 0.43, −0.3)", "distance_to_the_next_valence_band_eV": 0.01}, "ground_state": {"method": "r²SCAN", "program": "dft", "energy_above_hull_meV_per_atom": 8, "magnetic_order": "none"}, "run_times": {"this_property": ["r²SCAN single point with band energies, 6 runs (24 atoms, 24 k-points): from 15 s (bands at 44 k-points) to 47 s (bands at 320 k-points) on 16 vCPUs (AMD EPYC), summing to 3.2 min.", "r²SCAN single point with band energies (24 atoms, 24 k-points, bands at 1 k-point): 12 s on 4 vCPUs (AMD EPYC).", "BoltzTraP2, band interpolation and Boltzmann transport (24 atoms, 11 bands, 821 irreducible k-points): 29 s on 4 vCPUs (Intel Xeon).", "Together these used 54 vCPU-minutes."]}}